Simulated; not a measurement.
{"formula": "KCuPdF6", "space_group": "P2", "property": "band gap", "method": {"name": "HSE06, without phonons or spin–orbit coupling", "program": "dft", "known_error": "In our tests on 44 magnetic insulators of 3d metals, HSE06 missed the measured gap, mostly an edge of absorption, by 0.7 eV on average, and was usually too wide."}, "notes": ["Whether the gap is direct is judged in the zone of the magnetic cell, which is twice as large as the crystal's primitive cell and folds its bands.", "The remaining notes are on the crystal's structure and ground state.", "r²SCAN can choose the wrong magnetic order, or give one to a crystal that really has none."], "caution": "The crystal's structure or ground state is in some doubt; see the notes after the results.", "structure": {"cell": {"a": 5.445, "b": 9.349, "c": 5.681, "beta": 90.56}, "sites": [["K", "1a", 0, 0, 0], ["K", "1c", 0.5, 0.4782, 0], ["Cu", "1b", 0, 0.6594, 0.5], ["Cu", "1d", 0.5, 0.1564, 0.5], ["Pd", "1b", 0, 0.3289, 0.5], ["Pd", "1d", 0.5, 0.8236, 0.5], ["F", "2e", 0.1283, 0.487, 0.6973], ["F", "2e", 0.1474, 0.1832, 0.7006], ["F", "2e", 0.2094, 0.8153, 0.6938], ["F", "2e", 0.288, 0.6693, 0.3168], ["F", "2e", 0.3445, 0.2981, 0.3107], ["F", "2e", 0.3627, 0.9992, 0.3169]], "relaxed_in": "r²SCAN", "starting_structure": "a calculated one from the Alexandria database"}, "values": {"band_gap_eV": 2.07, "gap_type": "indirect", "least_direct_gap_eV": 2.1, "sizes_of_the_largest_moments_within_atomic_spheres_μB": {"Cu": 0.83, "Pd": 0.62}}, "ground_state": {"method": "r²SCAN", "program": "dft", "energy_above_hull_meV_per_atom": 64, "band_gap_eV": 0.16, "magnetic_order": "antiferromagnetic"}, "notes_on_the_results": {"notes": ["The remaining notes are on the crystal's structure and ground state.", "The crystal's relaxation began in space group P312 with 9 atoms in the primitive cell, and didn't keep that symmetry."]}, "run_times": {"this_property": ["HSE06 single point with band energies, 2 runs (36 atoms, 16 k-points, spin-polarised): 2.5 min (bands at 3 k-points) and 3.3 min (bands at 5 k-points) on 32 vCPUs (Intel Xeon)."]}}